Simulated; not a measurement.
{"formula": "La2CuN", "space_group": "Cmcm", "property": "plasma frequency and Fermi velocity", "method": {"name": "r²SCAN", "program": "The DFT code and BoltzTraP2 26.3.1", "known_error": "In our tests on 28 metals, its plasma frequencies missed the measured ones by 13% in the median and were mostly too high, most of all in the magnets Fe and FeSn, at 1.7 and 2.6 times the measured."}, "notes": ["BoltzTraP2 interpolated the bands from 220 irreducible k-points. The sums over the Fermi surface are at 300 K, without spin–orbit coupling. The plasma frequency is Drude's, unscreened. All electrons are taken to have one mean free path λ, which isn't calculated. Correlations that make electrons heavier are left out."], "values": {"plasma_frequency_eV": 3.56, "rms_fermi_velocity_1e5_m_per_s": 4.71, "resistivity_times_mean_free_path_1e-16_ohm_m2": 18.8, "lowest_plasma_frequency_eV": 1.78, "highest_plasma_frequency_eV": 4.88, "resistivity_times_mean_free_path_along_best_axis_1e-16_ohm_m2": 10.1, "resistivity_times_mean_free_path_along_worst_axis_1e-16_ohm_m2": 76.9}, "structure": {"cell": {"a": 3.723, "b": 17.886, "c": 5.148}, "sites": [["La", "4c", 0, 0.0934, 0.25], ["La", "4c", 0, 0.2969, 0.25], ["Cu", "4c", 0, 0.4661, 0.25], ["N", "4c", 0, 0.6936, 0.25]], "relaxed_in": "r²SCAN", "starting_structure": "a calculated one from the Open Quantum Materials Database"}, "ground_state": {"method": "r²SCAN", "program": "dft", "energy_above_hull_meV_per_atom": 73, "magnetic_order": "none"}, "notes_on_the_results": {"notes": ["The plasma frequency is 4.88 eV along c, 3.32 along a and 1.78 along b, with a root mean square of 3.56. On their own k-mesh, these sums have 0.47 states per eV and atom at the Fermi level.", "The resistivity times λ is 10.1 × 10⁻¹⁶ Ω m² along c, 21.1 along a and 76.9 along b, with a harmonic mean of 18.8."]}, "run_times": {"this_property": ["r²SCAN single point with band energies (8 atoms, 288 k-points, bands at 96 k-points): 43 s on 4 vCPUs (Intel Xeon).", "r²SCAN single point with band energies, 2 runs (8 atoms, 288 k-points): 18 s (bands at 320 k-points) and 29 s (bands at 220 k-points) on 16 vCPUs (Intel Xeon).", "BoltzTraP2, band interpolation and Boltzmann transport, 2 runs (8 atoms, 5 bands): 4 s (96 irreducible k-points) and 5 s (220 irreducible k-points) on 4 vCPUs (AMD EPYC).", "Together these used 16 vCPU-minutes."]}}